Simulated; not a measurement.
{"material": "amorphous SiO₂/largely crystalline HfO₂ with an oxide layer of 75% Al and 25% Y", "family": "dipole layers between amorphous silica and largely crystalline hafnia", "design": {"dopant": "Al", "codopant": "Y", "share": 25}, "added_cations_1e14_per_cm2": {"Al": 5.44, "Y": 1.81}, "method": "Learned potentials made this structure. NEP89 quenched the two films, and PET-MAD relaxed them, and then, with every mass set to 25 u, melted the middle of the stack at 5000 K, held it at 3200 K for 4.5 ps, cooled it to 1400 K in 9 ps and then to 100 K, and relaxed it. r²SCAN at 500 eV (PAW, Γ point, dipole correction) then relaxed it for up to 12 steps, towards 0.12 eV/Å. Atoms tagged 0 stayed where the potentials put them, and those tagged 2 moved as one body. The undoped stacks' and crystalline oxides' values were calculated beforehand in the DFT code, with the same PAW files. A threshold shift is the vacuum step of a blank, which is the same stack with a layer of HfO₂, less this stack's.", "check_against_measurements": "This method missed its check: for six elements, differences between mean shifts were 0.32 V off, where 0.25 was allowed and predicting no change gives 0.44. That supports a large change's direction, and not its size. The other quantities are unchecked. Measured with Al alone, in other stacks: +40 mV for each 10¹⁴/cm² (Suarez-Segovia et al., IEEE Electron Device Letters), and +0.12 V for 0.56 nm of its oxide (Zheng et al., IEEE Transactions on Electron Devices, 2022). Measured with Y alone, in other stacks: −0.14 V for 0.1 nm of its oxide, and −0.22 V for 0.7 nm (Zheng et al., IEEE Transactions on Electron Devices, 2022).", "limits": "There is no silicon channel, gate metal or fixed charge, and the layer was put at the interface by hand. The potentials have no explicit long-range electrostatics. PET-MAD's energies favour large dipoles more than r²SCAN's do, so it probably exaggerates differences between layers. The slab's free faces can set its gap. The melt's height is fixed by an assumed volume for each oxide, which the added thickness mostly repeats.", "note": "This is one small glass. Its step scatters from glass to glass by 0.6 to 1.2 V, depending on the layer, so only the mean of many is a prediction. A state's shares are as the DFT code divides it among the atoms, and another division would give other shares.", "zero_of_the_shifts": "The blank only adds HfO₂ to HfO₂, which should shift nothing, yet its vacuum step lies 0.26 ± 0.05 V from that of the stack with no layer, for an unknown cause. So the zero of these shifts is unsure by about that much, and those from the blank were mostly more negative than the measured ones. This layer's mean shift is negative from the blank and positive from the stack with no layer, so the calculation doesn't show which way it moves a threshold.", "threshold_shift_of_all_cells_V": {"mean": -0.074, "standard_error": 0.081, "cells": 128, "mean_from_the_stack_with_no_layer": 0.19}, "r2SCAN": {"vacuum_step_hafnia_less_silica_eV": -1.372, "slab_gap_eV": 4.178, "highest_filled_state_shares": {"Si": 0.0, "O": 0.96, "Hf": 0.04, "Y": 0.0, "Al": 0.0}, "lowest_empty_state_shares": {"Si": 0.01, "O": 0.51, "Hf": 0.43, "Y": 0.02, "Al": 0.03}, "threshold_shift_V": -0.172, "largest_force_left_eV_per_angstrom": 0.105, "dopants": {"Al": {"effective_coordination_number": 3.95, "oxygen_bond_angstrom": 1.779, "share_of_its_oxygens_on_Si": 0.57, "share_of_its_oxygens_on_Hf": 0.48}, "Y": {"effective_coordination_number": 5.88, "oxygen_bond_angstrom": 2.305, "share_of_its_oxygens_on_Si": 0.17, "share_of_its_oxygens_on_Hf": 0.67}}, "Si_O_Si_bridges": 42, "oxygens_on_one_Si": 12, "O_O_bonds": 0}, "structure_from_the_learned_potentials": {"cell_angstrom": [10.5, 10.5, 29.0], "elements": "Si O Si Si Si O O O O Si O O Si O O O O O Si O O Si O O Si Si O Si O Si O O O O Si O O Si O Si O O O Si Si O Si Si Si O Si O O O Si O O O O O O O O Si O O O O O Si O O Hf O Hf O O O O O O Hf O O O Hf Hf O Hf O O Hf Hf Hf O O Hf O Hf O O Hf Hf Hf O Hf O O O Hf O O Hf Hf Hf O O O O O O Hf O O Hf O O O O O O O O O O Hf O O Hf Hf O O O O O O O Y O Al Al O O Al O Al O O Al O Y O Al O", "tags": "00001001110001000001110011011001110110111000011011000011100110111100100022121212221221212222211121112112212222112212212112211122222111111211111111111111111111111111", "positions_angstrom": [[8.664, 9.329, 6.451], [10.185, 8.838, 6.39], [7.684, 6.596, 6.304], [7.259, 2.282, 8.73], [4.958, 10.312, 11.67], [2.057, 10.131, 6.372], [5.978, 1.662, 7.936], [3.207, 5.482, 11.942], [5.227, 7.134, 12.522], [2.83, 2.422, 9.281], [9.453, 3.037, 5.457], [3.985, 9.291, 7.847], [4.941, 5.082, 6.477], [10.368, 0.261, 9.676], [10.035, 4.465, 7.706], [1.264, 8.725, 8.435], [8.048, 9.364, 7.971], [1.68, 3.224, 8.503], [7.469, 8.053, 8.77], [3.871, 9.467, 12.598], [3.823, 7.399, 10.132], [2.257, 9.67, 12.524], [6.226, 5.941, 5.961], [8.746, 0.332, 5.84], [5.338, 4.384, 9.384], [4.359, 6.373, 11.316], [8.416, 2.32, 7.614], [9.215, 0.917, 10.675], [4.205, 3.237, 9.487], [5.539, 1.998, 6.39], [4.389, 0.881, 6.12], [0.632, 6.597, 12.065], [10.144, 8.226, 10.376], [7.861, 1.34, 9.892], [3.386, 0.126, 7.161], [2.258, 2.25, 10.791], [0.244, 4.949, 10.08], [2.026, 5.938, 6.324], [4.449, 1.358, 11.795], [5.663, 7.542, 14.014], [6.81, 3.721, 9.276], [6.88, 1.986, 5.467], [7.811, 8.13, 5.702], [4.512, 8.522, 9.148], [0.859, 4.606, 8.62], [9.663, 2.001, 11.72], [2.994, 1.905, 12.182], [1.22, 8.806, 6.814], [10.398, 5.222, 11.646], [5.438, 5.378, 10.636], [9.922, 4.499, 6.077], [8.8, 5.603, 5.682], [1.813, 5.718, 7.925], [5.887, 7.891, 8.629], [8.844, 8.506, 11.261], [3.019, 3.03, 13.364], [8.424, 4.785, 16.24], [4.932, 5.23, 8.08], [3.539, 5.602, 5.858], [1.824, 9.503, 10.962], [2.038, 0.766, 12.892], [0.9, 5.006, 5.561], [4.844, 9.77, 10.163], [0.691, 9.346, 9.818], [7.651, 7.98, 10.353], [8.859, 5.348, 12.235], [4.967, 3.49, 6.166], [1.839, 7.519, 6.071], [8.526, 8.977, 16.36], [8.409, 1.913, 6.043], [7.998, 6.759, 7.918], [3.024, 1.074, 8.405], [6.353, 5.133, 22.017], [7.464, 3.383, 21.727], [6.965, 10.44, 18.991], [10.186, 10.381, 21.529], [9.728, 6.787, 17.976], [7.795, 1.634, 23.541], [6.852, 6.41, 14.483], [4.986, 1.631, 23.493], [10.185, 3.376, 21.525], [3.688, 10.38, 23.116], [8.69, 0.291, 14.243], [2.216, 10.38, 21.724], [7.466, 10.385, 21.727], [10.286, 10.323, 19.361], [1.101, 1.63, 22.006], [8.4, 8.088, 12.8], [1.103, 8.63, 22.009], [2.544, 8.632, 23.539], [2.543, 1.633, 23.532], [8.94, 3.381, 23.114], [1.102, 5.129, 22.007], [1.63, 3.176, 18.939], [8.576, 9.098, 19.114], [6.292, 1.648, 19.82], [6.353, 8.635, 22.015], [0.641, 4.088, 12.557], [9.783, 5.594, 19.538], [5.92, 5.244, 19.886], [4.937, 10.383, 21.533], [2.232, 1.946, 15.386], [1.96, 8.342, 17.995], [8.94, 10.383, 23.116], [7.797, 5.132, 23.543], [5.4, 3.421, 19.356], [10.238, 1.632, 23.485], [4.987, 5.132, 23.492], [2.215, 6.88, 21.725], [6.35, 1.634, 22.016], [6.037, 10.336, 17.315], [8.724, 1.056, 18.31], [3.689, 6.88, 23.117], [3.686, 3.38, 23.116], [8.523, 3.182, 17.626], [10.183, 6.88, 21.525], [4.986, 8.63, 23.489], [1.025, 8.776, 19.813], [2.544, 5.13, 23.538], [0.908, 1.531, 19.819], [3.558, 3.592, 19.023], [8.942, 6.881, 23.117], [7.796, 8.637, 23.543], [6.118, 8.775, 19.873], [5.25, 7.076, 19.42], [3.989, 0.916, 15.196], [4.935, 6.881, 21.532], [10.238, 5.129, 23.482], [4.935, 3.381, 21.534], [2.216, 3.382, 21.721], [10.238, 8.626, 23.485], [4.566, 5.336, 16.162], [2.104, 2.276, 17.265], [8.96, 2.178, 15.951], [8.357, 4.352, 19.331], [9.486, 0.198, 16.131], [1.133, 5.04, 19.891], [7.465, 6.884, 21.732], [6.516, 5.427, 16.477], [4.775, 9.818, 15.869], [3.461, 7.368, 18.909], [1.901, 6.771, 16.724], [9.95, 6.657, 14.542], [3.28, 9.371, 17.032], [4.388, 7.697, 15.056], [0.997, 3.554, 15.051], [8.831, 10.088, 11.602], [0.199, 5.323, 16.12], [0.652, 0.818, 15.121], [3.287, 6.403, 15.661], [7.632, 9.784, 13.335], [6.42, 10.279, 12.224], [10.452, 3.997, 17.937], [2.24, 4.614, 13.105], [6.782, 6.978, 17.75], [8.494, 6.455, 13.552], [0.443, 9.863, 17.53], [6.44, 3.651, 17.552], [0.928, 7.142, 13.651], [2.146, 5.943, 14.348], [9.966, 2.302, 13.797], [6.315, 8.997, 14.401], [8.415, 7.95, 17.719], [1.509, 8.754, 13.589]]}, "structure_after_r2SCAN": {"cell_angstrom": [10.5, 10.5, 29.0], "elements": "Si O Si Si Si O O O O Si O O Si O O O O O Si O O Si O O Si Si O Si O Si O O O O Si O O Si O Si O O O Si Si O Si Si Si O Si O O O Si O O O O O O O O Si O O O O O Si O O Hf O Hf O O O O O O Hf O O O Hf Hf O Hf O O Hf Hf Hf O O Hf O Hf O O Hf Hf Hf O Hf O O O Hf O O Hf Hf Hf O O O O O O Hf O O Hf O O O O O O O O O O Hf O O Hf Hf O O O O O O O Y O Al Al O O Al O Al O O Al O Y O Al O", "tags": "00001001110001000001110011011001110110111000011011000011100110111100100022121212221221212222211121112112212222112212212112211122222111111211111111111111111111111111", "positions_angstrom": [[8.664, 9.329, 6.451], [10.185, 8.838, 6.39], [7.684, 6.596, 6.304], [7.259, 2.282, 8.73], [5.044, 10.29, 11.656], [2.057, 10.131, 6.372], [5.978, 1.662, 7.936], [3.28, 5.469, 11.946], [5.33, 7.105, 12.506], [2.844, 2.428, 9.267], [9.453, 3.037, 5.457], [3.985, 9.291, 7.847], [4.941, 5.082, 6.477], [10.369, 0.238, 9.662], [10.035, 4.465, 7.706], [1.264, 8.725, 8.435], [8.048, 9.364, 7.971], [1.68, 3.224, 8.503], [7.469, 8.053, 8.77], [3.947, 9.442, 12.564], [3.844, 7.408, 10.156], [2.34, 9.659, 12.499], [6.226, 5.941, 5.961], [8.746, 0.332, 5.84], [5.353, 4.385, 9.373], [4.418, 6.371, 11.316], [8.416, 2.32, 7.614], [9.217, 0.893, 10.659], [4.22, 3.239, 9.486], [5.539, 1.998, 6.39], [4.389, 0.881, 6.12], [0.726, 6.544, 12.061], [10.216, 8.197, 10.392], [7.857, 1.33, 9.89], [3.386, 0.126, 7.161], [2.304, 2.218, 10.782], [0.267, 4.93, 10.081], [2.026, 5.938, 6.324], [4.545, 1.338, 11.734], [5.817, 7.458, 13.995], [6.825, 3.724, 9.266], [6.88, 1.986, 5.467], [7.811, 8.13, 5.702], [4.512, 8.522, 9.148], [0.859, 4.606, 8.62], [9.682, 1.97, 11.7], [3.103, 1.891, 12.139], [1.22, 8.806, 6.814], [10.49, 5.168, 11.658], [5.481, 5.379, 10.616], [9.922, 4.499, 6.077], [8.8, 5.603, 5.682], [1.813, 5.718, 7.925], [5.887, 7.891, 8.629], [8.9, 8.464, 11.242], [3.201, 3.01, 13.313], [8.65, 4.646, 16.157], [4.932, 5.23, 8.08], [3.539, 5.602, 5.858], [1.87, 9.538, 10.945], [2.162, 0.761, 12.895], [0.9, 5.006, 5.561], [4.922, 9.758, 10.148], [0.72, 9.345, 9.822], [7.698, 7.951, 10.344], [8.969, 5.276, 12.272], [4.967, 3.49, 6.166], [1.839, 7.519, 6.071], [8.715, 8.837, 16.319], [8.409, 1.913, 6.043], [7.998, 6.759, 7.918], [3.024, 1.074, 8.405], [6.674, 4.945, 21.939], [7.786, 3.195, 21.648], [7.227, 10.269, 18.919], [10.507, 10.193, 21.451], [9.978, 6.633, 17.912], [8.116, 1.446, 23.462], [7.008, 6.332, 14.444], [5.307, 1.443, 23.414], [10.506, 3.188, 21.446], [4.01, 10.192, 23.037], [8.856, 0.189, 14.212], [2.538, 10.192, 21.645], [7.787, 10.198, 21.649], [10.552, 10.156, 19.29], [1.422, 1.442, 21.928], [8.51, 8.03, 12.78], [1.424, 8.443, 21.93], [2.865, 8.444, 23.46], [2.865, 1.445, 23.453], [9.262, 3.193, 23.035], [1.424, 4.941, 21.928], [1.886, 3.003, 18.875], [8.85, 8.935, 19.05], [6.6, 1.475, 19.755], [6.675, 8.447, 21.937], [0.763, 4.023, 12.52], [10.082, 5.412, 19.45], [6.168, 5.055, 19.805], [5.258, 10.196, 21.454], [2.417, 1.837, 15.287], [2.22, 8.213, 17.934], [9.261, 10.195, 23.037], [8.118, 4.944, 23.464], [5.67, 3.226, 19.299], [10.559, 1.444, 23.407], [5.308, 4.944, 23.413], [2.536, 6.693, 21.646], [6.671, 1.446, 21.938], [6.245, 10.22, 17.27], [8.986, 0.906, 18.251], [4.01, 6.692, 23.038], [4.008, 3.193, 23.037], [8.759, 3.042, 17.579], [10.505, 6.692, 21.447], [5.308, 8.442, 23.41], [1.312, 8.618, 19.745], [2.865, 4.942, 23.459], [1.209, 1.343, 19.741], [3.831, 3.313, 18.953], [9.264, 6.693, 23.038], [8.118, 8.449, 23.464], [6.423, 8.585, 19.798], [5.537, 6.903, 19.352], [4.221, 0.864, 15.135], [5.257, 6.693, 21.454], [10.56, 4.941, 23.403], [5.257, 3.193, 21.455], [2.537, 3.194, 21.642], [10.56, 8.438, 23.406], [4.778, 5.223, 16.087], [2.287, 2.167, 17.163], [9.159, 2.046, 15.907], [8.608, 4.221, 19.286], [9.684, 0.061, 16.089], [1.446, 4.868, 19.816], [7.786, 6.696, 21.654], [6.737, 5.26, 16.4], [4.97, 9.757, 15.817], [3.78, 7.254, 18.788], [2.122, 6.629, 16.712], [10.109, 6.611, 14.54], [3.475, 9.302, 16.955], [4.547, 7.609, 15.035], [1.186, 3.451, 14.963], [8.852, 10.049, 11.576], [0.404, 5.211, 16.062], [0.83, 0.714, 15.085], [3.483, 6.288, 15.622], [7.751, 9.736, 13.304], [6.487, 10.264, 12.263], [10.684, 3.876, 17.89], [2.344, 4.554, 13.1], [7.036, 6.795, 17.68], [8.648, 6.416, 13.563], [0.667, 9.69, 17.455], [6.689, 3.498, 17.488], [1.07, 7.096, 13.632], [2.278, 5.888, 14.333], [10.091, 2.201, 13.774], [6.472, 8.91, 14.372], [8.657, 7.784, 17.662], [1.601, 8.726, 13.555]]}, "run_times": ["melt and quench of 2 cells with the learned potential PET-MAD, 64 runs (164 atoms): 2,008 to 5,995 s each on 4 vCPUs (AMD EPYC, Intel Xeon).", "r²SCAN relaxation, 128 runs (164 atoms): 88 to 833 s each on 16 vCPUs (AMD EPYC, Intel Xeon).", "HSE06 single point, 4 runs (164 atoms): 411 to 614 s each on 16 vCPUs (AMD EPYC)."]}